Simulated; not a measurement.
{"material": "amorphous Si₃₁Al₂₉B₂₉La₁₁ oxynitride with 48% N", "nominal_atomic_percent": {"Al": 12.42, "B": 12.42, "La": 4.71, "N": 27.44, "O": 29.73, "Si": 13.28}, "how_its_cells_were_made": "The learned potential PET-MAD-S 1.6 cooled 6 melts of about 99 atoms (starting temperature 3500 to 4200 K) at 95 to 120 K/ps, with its pressure corrected to DFT's, to 45% of their starting temperature, and then to 300 K in a few ps. VASP, in r²SCAN+rVV10 without spin, then relaxed each glass's atoms and volume at 0 K. Springs kept the hot anions from pairing. So fast a quench leaves more disorder than a real glass has, and the composition may really crystallise or unmix.", "caution": "Some of these results are doubtful; see the notes after them.", "cell": "Number 2 of 6. One cell's values scatter about the glass's.", "atoms_in_the_cell": {"Al": 12, "B": 12, "La": 5, "N": 27, "O": 29, "Si": 13}, "structure": {"method": "A learned potential's quench, last relaxed in r²SCAN+rVV10 by our DFT code.", "cubic_cell_side_angstrom": 10.615, "positions_angstrom": {"Al": [[8.07, 10.47, 7.54], [7.22, 5.32, 6.99], [10.18, 4.28, 4.16], [7.25, 3.29, 3.78], [3.98, 0.14, 10.13], [9.68, 2.22, 9.01], [4.32, 2.88, 2.64], [0.62, 2.68, 1.85], [0.69, 1.9, 6.19], [1.92, 5.98, 8.75], [8.23, 2.44, 1.04], [2.78, 1.85, 8.04]], "B": [[9.94, 5.19, 8.03], [0.79, 0.23, 8.61], [0.34, 8.55, 2.33], [2.26, 1.62, 3.47], [3.3, 2.96, 5.32], [0.8, 3.79, 9.86], [4.44, 6.41, 7.52], [1.58, 1.5, 10.34], [6.32, 4.11, 0.09], [0.06, 5.24, 1.75], [6.14, 7.75, 6.42], [5.29, 4.41, 4.82]], "La": [[9.48, 0.64, 3.69], [6.33, 7.73, 9.3], [2.92, 8.88, 6.75], [10.06, 8.2, 9.78], [6.84, 6.42, 3.13]], "N": [[5.13, 3.84, 10.16], [0.59, 2.54, 10.58], [2.97, 1.79, 10.19], [7.62, 4.21, 0.49], [9.97, 5.96, 0.86], [5.12, 8.13, 3.0], [1.28, 1.2, 2.71], [3.66, 0.1, 8.17], [5.39, 5.5, 8.03], [4.48, 2.52, 7.95], [6.99, 10.26, 1.13], [0.43, 9.63, 7.98], [3.87, 9.09, 0.35], [4.92, 7.73, 7.13], [0.81, 1.59, 8.05], [7.41, 7.23, 6.96], [8.88, 9.6, 6.11], [0.6, 4.37, 2.58], [7.99, 9.57, 9.13], [10.01, 4.18, 9.24], [6.47, 8.41, 5.16], [6.53, 0.74, 7.06], [3.27, 2.29, 4.07], [8.35, 1.55, 10.1], [6.98, 3.55, 7.65], [2.1, 4.36, 9.65], [5.57, 4.0, 3.46]], "O": [[10.44, 2.76, 4.99], [7.19, 2.0, 2.47], [3.99, 9.67, 5.01], [9.55, 2.32, 2.12], [4.19, 3.99, 5.57], [2.39, 2.55, 6.31], [3.27, 3.68, 1.51], [6.28, 5.23, 5.37], [0.69, 7.54, 3.2], [8.3, 6.42, 9.57], [3.22, 6.95, 1.36], [7.64, 2.34, 5.18], [5.85, 6.96, 0.84], [0.27, 5.64, 5.01], [0.26, 6.19, 8.17], [1.15, 0.2, 9.98], [1.92, 7.51, 9.65], [8.9, 1.57, 7.4], [1.06, 8.61, 1.12], [8.97, 7.4, 4.54], [9.92, 9.36, 2.51], [9.04, 5.09, 7.07], [0.58, 0.23, 5.55], [6.12, 0.01, 3.7], [0.57, 8.21, 5.72], [3.06, 6.29, 7.49], [8.48, 4.53, 3.64], [5.71, 0.51, 9.6], [4.82, 1.39, 1.79]], "Si": [[4.62, 7.87, 1.46], [6.2, 0.63, 2.2], [8.08, 8.17, 5.69], [5.16, 0.95, 8.0], [2.47, 8.07, 0.45], [7.43, 2.19, 6.77], [5.44, 3.83, 8.31], [7.38, 0.16, 10.21], [10.54, 9.59, 6.38], [5.31, 9.28, 4.2], [0.0, 7.13, 4.61], [3.39, 3.47, 10.55], [8.92, 5.18, 10.4]]}}, "density": {"method": "The volume that VASP's r²SCAN+rVV10 gave after the learned potential's quench.", "known_error": "It was 4% from the measured density (root mean square) in 45 oxide glasses and dense films.", "g_per_cm3": 3.27}, "thermal_conductivity": {"method": "Calculated by the harmonic theory of Allen and Feldman, in r²SCAN+rVV10 without spin, by our plane-wave PAW DFT code. That relaxed the cell's atoms again at its volume, to 0.003 eV/Å, and found its force constants by perturbation theory, at 500 eV and Γ. They were interpolated to 4×4×4 wavevectors, with the long-ranged forces of the Born charges. A mode's diffusivity sums its couplings to the others by the heat flux, and we gave that sum's delta function a Gaussian's standard deviation of 1.7 meV, which is four spacings of the lower half of the modes. The modes have Bose–Einstein statistics, and the structure is frozen at every temperature. Anharmonicity, the long free paths of sound waves, any electrons' heat and a film's interfaces are left out.", "known_error": "It usually reads low, and it failed its check on films. For about 55 bulk oxide glasses at room temperature, it gave a median 0.8 of the measured value, and 0.65 to 1.1 for eight in ten. About a quarter of those were measured as diffusivities, which we multiplied by our own heat capacities. For 19 oxide and nitride films the median was 0.8 too, but that range was 0.5 to 1.6, and it predicted the changes between one laboratory's films no better than assuming none. In–Zn and In–Ga–Zn oxides read 0.45 to 0.75, and no oxide of Hf or Zr could be checked. Other temperatures are nearly unchecked, and the cold values can be much lower still, as Si₃N₄'s was at 100 K.", "at_300_k_w_per_m_k": 0.788, "along_x_y_and_z_at_300_k_w_per_m_k": [0.896, 0.685, 0.784], "by_temperature_w_per_m_k": {"100 K": 0.343, "150 K": 0.509, "200 K": 0.632, "250 K": 0.722, "300 K": 0.788, "400 K": 0.877, "500 K": 0.93, "600 K": 0.963}}, "dielectric_response": {"method": "Perturbation theory in r²SCAN+rVV10 by our DFT code, on a shifted 2×2×2 mesh, with the ions' part from the harmonic modes at Γ. One soft mode can dominate that part in a cell.", "known_error": "These weren't themselves checked against measurements. In 356 oxide cells both constants were a median 2% above those of a method in VASP, whose static constant erred by about 25% against measured oxides. That one was 1.6 to 1.8 times too high for five of nine films with much La or Zr, and only 0.4 to 0.6 of the four highest measured constants, those of Nb₂O₅, SrTa₂O₆, LaLuO₃ and a bismuth borate.", "electronic_dielectric_constant": 3.38, "static_dielectric_constant": 8.53, "mean_born_charges_e": {"Al": 2.76, "B": 1.94, "La": 3.94, "N": -2.23, "O": -1.94, "Si": 3.11}}, "notes_on_the_results": {"caution": ["In this cell, as last relaxed in r²SCAN+rVV10 by our DFT code, boron has only two neighbours within 2 Å at 3 of 12 sites. The learned potential's fast quench often leaves such atoms, which a real glass needn't have. In r²SCAN+rVV10, cells with them typically have a harmonic mode at 1,800 to 2,100 cm⁻¹, which cells without them lack."]}, "run_times": ["r²SCAN+rVV10 relaxation, perturbation theory with a field and Allen–Feldman sums in our DFT code (98 atoms): 378 s on 16 vCPUs (AMD EPYC)."]}